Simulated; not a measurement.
{"title": "Ligand's decomposition on a metal, on bare Rh(111): first NMe₂ is adsorbed alone; and in this step it breaks at its C–H bond", "sort": "ligand's decomposition on a metal", "process": "Steps of this sort occur in chemical vapour and atomic layer deposition. These molecules and this surface are one of many combinations that were calculated for comparison, and need not be a working process.", "equation": "NMe₂* → MeN=CH₂* + H*", "notation": "A star marks what is bound to the surface.", "surface": "bare Rh(111), carrying the product of HNMe₂ → NMe₂* + H", "molecules": ["HNMe₂, dimethylamine"], "series": [{"series": "on several surfaces: first NMe₂ is adsorbed alone; and in this step it breaks at its C–H bond", "what_changes": "the surface", "here": "bare Rh(111)"}, {"series": "on bare Rh(111): first L is adsorbed alone; and in this step it breaks at its C–H bond", "what_changes": "the ligand L", "here": "NMe₂"}], "method": {"slab": "The slab was cut from the bulk crystal, with 4 atomic layers. The lowest 2 are held at the bulk's places. The cell has r²SCAN+rVV10's own lattice constants. For this record DFT relaxed all but the 32 held atoms of the slab's 73 (Rh₆₄C₂H₆N), in a periodic cell of 10.71 by 10.71 Å at 120° (0.99 nm²) that is 22.5 Å high.", "dft": "Plane-wave PAW DFT in our DFT code, with a cutoff of 510 eV (around which the plane waves fade out), a 3×3 mesh of k-points centred on Γ, Gaussian smearing of 0.2 eV and a dipole correction. Structures were converged on r²SCAN+rVV10's own forces, to 0.03 eV/Å unless a doubt says otherwise, by our optimiser, in which a learned potential only chooses the next point. Each energy is then a single point with a search for lower electronic states, magnetic ones included. That search keeps the metal's magnetic order. The values on a finer k-mesh are single points on the same structures.", "search": "Paths were searched with the potential PET-MAD (PET-MAD-S 1.6, learned from r²SCAN without spin), with D3(BJ) added. From 9 choices of reacting atoms it relaxed 200 poses with the bonds half made, tried to climb from 12 of them to saddles, and drove the bonds from 20 other starts, and found 29 paths, repeats included. The choices were of these sorts: with the ligand's H brought to a Rh atom bonded to nine Rh; with the ligand's H brought to a Rh atom bonded to one N and nine Rh. A second learned potential made 127 further searches for saddles. 6 of the lowest paths were then tried in DFT. The record gives one that runs downhill from the gas if there is one, and otherwise the lowest, preferring those without side reactions. Each saddle has a negative curvature in DFT, and was followed down on both sides. A lower path, or another reaction altogether, may exist.", "zero_point_terms": "They are harmonic, from the vibrations of 12 atoms at and around the reacting bonds, with all the others held. Each is for r²SCAN+rVV10's own states, and needn't suit a method whose value is between others."}, "known_errors": ["This sort of step passed our check against measurements. Against 3 measured barriers to breaking a C–H bond of an alkyl or of formate, on Cu and Al, with zero-point terms added, r²SCAN+rVV10 was off by 0.17 eV on average (16% of their mean size), and too low in each. On the same structures the error was 0.20 eV (19%) in rev-vdW-DF2, 0.23 eV (22%) in RPBE. Of 2 differences over 0.3 eV between those cases, r²SCAN+rVV10 had the right sign in 2, and was off by 0.21 eV (30%) on average. One reference rests on a desorption peak with an assumed prefactor, and no other bond or metal was checked.", "In 97 random steps of this kind, searched with one potential, a second search with twice the tries found a path more than 0.1 eV lower, or one with no barrier, in 16, where barriers averaged 0.9 eV. Three slower ones hadn't ended, and neither search can find a mechanism that wasn't among its routes.", "On our structures, mostly of non-metals, VASP's single points repeated 133 of r²SCAN+rVV10's barriers to 0.008 eV on average (1% of their mean size), and 159 reaction energies to 0.012 eV (1%). A finer k-mesh moved such values by under 0.01 eV on average (under 1%), and by 0.17 eV at most.", "Energies are electronic ones, extrapolated to no smearing, with no zero-point, thermal or entropy terms and no spin–orbit coupling. They hold for this slab and coverage, and the slab's size wasn't varied for this case."], "doubts": ["Some of these results are doubtful; see the notes after them."], "reacting_bonds": {"site_and_mechanism": "with the ligand's H brought to a Rh atom bonded to nine Rh", "bonds_to_break": ["C65–H68"], "pairs_that_the_search_drew_together": ["H68–Rh51"], "bonds_free_to_break_or_stay": ["N66–Rh55", "N66–Rh56"]}, "outcome": "One saddle was found on the path.", "values": [{"quantity": "barrier", "definition": "The energy of the saddle less that of the surface before the step.", "eV": {"r²SCAN+rVV10": 0.46, "rev-vdW-DF2": 0.46, "RPBE": 0.53, "r²SCAN+rVV10 on a finer k-mesh": 0.46}, "agreement": "The slab's 2 methods with dispersion span 0.00 eV, or 0% of r²SCAN+rVV10's value.", "zero_point_term_to_add_eV": {"r²SCAN+rVV10": -0.12}}, {"quantity": "reverse barrier", "definition": "The energy of the saddle less that of the path's end.", "eV": {"r²SCAN+rVV10": 0.77, "rev-vdW-DF2": 0.72, "RPBE": 0.69, "r²SCAN+rVV10 on a finer k-mesh": 0.77}, "agreement": "The slab's 2 methods with dispersion span 0.05 eV, or 6% of r²SCAN+rVV10's value.", "zero_point_term_to_add_eV": {"r²SCAN+rVV10": 0.0}}, {"quantity": "reaction energy", "definition": "The energy of the path's end less that of the surface before the step. It's negative where the step releases energy. The product is the minimum in which this path ends, and may not be the lowest.", "eV": {"r²SCAN+rVV10": -0.31, "rev-vdW-DF2": -0.27, "RPBE": -0.15, "r²SCAN+rVV10 on a finer k-mesh": -0.31}, "zero_point_term_to_add_eV": {"r²SCAN+rVV10": -0.12}}], "rate_constants": {"about": "log₁₀ of rates in s⁻¹ over one saddle at one site, by harmonic transition-state theory. Each takes its method's energies, and r²SCAN+rVV10's quantum vibrations of the atoms that the zero-point terms cover, with those under 50 cm⁻¹ raised to that. The spread is that of the methods with dispersion. It isn't the whole error, since tunnelling, other paths, anharmonic motion and the other atoms' entropy are left out. None is given where a barrier is too low for the theory, or from a molecule that the method binds by under 3kT. They haven't been checked against measurements, and aren't rates of growth or etching.", "tables": [{"of": "From the surface before the step over the saddle.", "rates": [{"celsius": 100, "log10_per_second": {"r²SCAN+rVV10": 8.0, "rev-vdW-DF2": 8.1, "RPBE": 7.1}, "spread_in_decades": 0.1}, {"celsius": 200, "log10_per_second": {"r²SCAN+rVV10": 9.1, "rev-vdW-DF2": 9.1, "RPBE": 8.3}, "spread_in_decades": 0.0}, {"celsius": 300, "log10_per_second": {"r²SCAN+rVV10": 9.7, "rev-vdW-DF2": 9.8, "RPBE": 9.1}, "spread_in_decades": 0.1}, {"celsius": 400, "log10_per_second": {"r²SCAN+rVV10": 10.2, "rev-vdW-DF2": 10.3, "RPBE": 9.7}, "spread_in_decades": 0.1}]}, {"of": "Backwards from the path's end over the saddle.", "rates": [{"celsius": 100, "log10_per_second": {"r²SCAN+rVV10": 2.7, "rev-vdW-DF2": 3.3, "RPBE": 3.8}, "spread_in_decades": 0.6}, {"celsius": 200, "log10_per_second": {"r²SCAN+rVV10": 5.0, "rev-vdW-DF2": 5.5, "RPBE": 5.9}, "spread_in_decades": 0.5}, {"celsius": 300, "log10_per_second": {"r²SCAN+rVV10": 6.5, "rev-vdW-DF2": 6.9, "RPBE": 7.2}, "spread_in_decades": 0.4}, {"celsius": 400, "log10_per_second": {"r²SCAN+rVV10": 7.5, "rev-vdW-DF2": 7.9, "RPBE": 8.1}, "spread_in_decades": 0.4}]}]}, "notes": ["A separate search over sites and conformers found no product of this equation alone that lies more than 0.05 eV below this path's.", "In rev-vdW-DF2 the atoms' moments differ much from r²SCAN+rVV10's in the surface before the step, the saddle and the path's end.", "In RPBE the atoms' moments differ much from r²SCAN+rVV10's in the surface before the step, the saddle and the path's end."], "states": {"about": "All of these are r²SCAN+rVV10's, unless a key names another method. An atom's number is its place in the cell, and a bonded neighbour is any atom within about 1.3 times the sum of the covalent radii, which at a saddle can be a mere contact. Energies count from the surface before the step, with any arriving gas far away. An imaginary wavenumber is from DFT's curvature along a direction that the optimiser's model gave, so its size is a lower limit. Atoms' moments are Hirshfeld's. A d band's centre is taken from 10 eV below the Fermi level to 5 eV above. The dipole is the whole cell's, and is positive where its positive end is on top.", "in_order": [{"state": "the surface before the step", "is": "a minimum", "energy_eV": 0.0, "lengths_Å": {"C65–H68": 1.11, "H68–Rh51": 2.1, "N66–Rh55": 2.09, "N66–Rh56": 2.09}, "bonded_neighbours_Å": {"Rh51": "9 Rh at 2.62 to 2.70", "Rh55": "N66 2.09, 9 Rh at 2.62 to 2.76", "Rh56": "N66 2.09, 9 Rh at 2.62 to 2.76", "C65": "H69 1.10, H70 1.10, H68 1.11, N66 1.47", "N66": "C67 1.46, C65 1.47, Rh55 2.09, Rh56 2.09", "H68": "C65 1.11"}, "bader_charges_e": {"Rh51": -0.02, "Rh55": 0.13, "Rh56": 0.13, "C65": 0.35, "N66": -0.97, "H68": -0.01}, "moments_muB": {"cell": 1.19, "Rh51": -0.32, "Rh55": -0.13, "Rh56": -0.13, "C65": -0.01, "N66": 0.01, "H68": 0.0}, "work_function_eV": 4.34, "d_band_centres_from_the_fermi_level_eV": {"Rh51": -2.07, "Rh55": -2.06, "Rh56": -2.06}, "cell's_moment_by_method_muB": {"r²SCAN+rVV10": 1.2, "rev-vdW-DF2": 0.0, "RPBE": 0.0}, "dipole_e_Å": 0.49}, {"state": "the path's start", "is": "a minimum", "energy_eV": 0.0, "lengths_Å": {"C65–H68": 1.11, "H68–Rh51": 2.1, "N66–Rh55": 2.09, "N66–Rh56": 2.09}}, {"state": "the saddle", "is": "a saddle", "energy_eV": 0.46, "lengths_Å": {"C65–H68": 1.47, "H68–Rh51": 1.59, "N66–Rh55": 2.07, "N66–Rh56": 2.06}, "imaginary_wavenumber_per_cm": 811, "bonded_neighbours_Å": {"Rh51": "H68 1.59, C65 2.19, 9 Rh at 2.67 to 2.79", "Rh55": "N66 2.07, 9 Rh at 2.63 to 2.73", "Rh56": "N66 2.06, 9 Rh at 2.63 to 2.73", "C65": "H70 1.09, H69 1.10, N66 1.45, Rh51 2.19", "N66": "C65 1.45, C67 1.47, Rh56 2.06, Rh55 2.07", "H68": "Rh51 1.59"}, "bader_charges_e": {"Rh51": 0.03, "Rh55": 0.13, "Rh56": 0.13, "C65": 0.24, "N66": -0.97, "H68": 0.05}, "moments_muB": {"cell": 1.24, "Rh51": -0.09, "Rh55": -0.12, "Rh56": -0.12, "C65": 0.0, "N66": 0.01, "H68": 0.0}, "work_function_eV": 4.33, "dipole_e_Å": 0.49}, {"state": "the path's end", "is": "a minimum", "energy_eV": -0.31, "lengths_Å": {"C65–H68": 2.6, "H68–Rh51": 1.79, "N66–Rh55": 2.06, "N66–Rh56": 2.06}, "bonded_neighbours_Å": {"Rh51": "H68 1.79, C65 2.06, 9 Rh at 2.69 to 2.78", "Rh55": "N66 2.06, 9 Rh at 2.63 to 2.73", "Rh56": "N66 2.06, 9 Rh at 2.63 to 2.73", "C65": "H70 1.10, H69 1.10, N66 1.44, Rh51 2.06", "N66": "C65 1.44, C67 1.46, Rh55 2.06, Rh56 2.06", "H68": "Rh51 1.79, Rh62 1.85, Rh63 1.86"}, "bader_charges_e": {"Rh51": 0.13, "Rh55": 0.13, "Rh56": 0.13, "C65": 0.27, "N66": -1.02, "H68": -0.18}, "moments_muB": {"cell": 1.37, "Rh51": -0.12, "Rh55": -0.12, "Rh56": -0.12, "C65": 0.01, "N66": 0.01, "H68": 0.0}, "work_function_eV": 4.52, "dipole_e_Å": 0.4, "other_bonds_since_the_reactants": "Rh51–C65, Rh62–H68 and Rh63–H68 formed"}]}, "structures": {"about": "Positions in Å of the reacting groups and the atoms that hold them, with the vacuum along +z. The slab is periodic in its plane, so two bonded atoms may be printed a cell apart. The minima and saddles are r²SCAN+rVV10's.", "the path's start": "Rh51 2.63 1.52 12.47; Rh55 5.33 1.57 12.62; Rh56 4.02 3.83 12.62; Rh62 1.33 -0.79 12.49; Rh63 -0.02 1.55 12.49; C65 3.67 2.12 15.12; N66 4.69 2.71 14.25; C67 5.71 3.30 15.11; H68 2.86 1.63 14.55; H69 4.12 1.35 15.76; H70 3.21 2.90 15.74", "the saddle": "Rh51 2.63 1.53 12.62; Rh55 5.34 1.56 12.59; Rh56 4.02 3.85 12.58; Rh62 1.32 -0.80 12.50; Rh63 -0.03 1.55 12.50; C65 3.34 1.95 14.64; N66 4.53 2.63 14.17; C67 5.38 3.11 15.27; H68 2.53 0.87 14.06; H69 3.62 1.20 15.39; H70 2.62 2.65 15.09", "the path's end": "Rh51 2.66 1.54 12.63; Rh55 5.35 1.57 12.59; Rh56 4.04 3.85 12.59; Rh62 1.33 -0.81 12.52; Rh63 -0.04 1.56 12.52; C65 3.39 1.95 14.52; N66 4.59 2.65 14.16; C67 5.41 3.13 15.27; H68 1.31 0.75 13.51; H69 3.59 1.02 15.06; H70 2.68 2.59 15.06"}, "notes_on_the_results": {"doubts": ["In r²SCAN+rVV10 this slab is slightly lower with weak magnetic moments, which are probably an artefact of the functional."]}, "run_times": ["search for the lowest product with the learned potential PET-MAD and D3(BJ), 2 runs (73 to 74 atoms): 231 to 259 s each on 16 vCPUs (AMD EPYC).", "first guesses at the step's saddles with the learned potential PET-MAD and D3(BJ), 2 runs (73 to 74 atoms): 237 to 247 s each on 16 vCPUs (AMD EPYC).", "relaxations with a learned potential, and not DFT, 2 runs (73 atoms): 24 to 25 s each on one shared H100.", "checks of the proposed structures with the learned potential PET-MAD and D3(BJ), 3 runs (73 to 74 atoms): 20 to 96 s each on 8 vCPUs (AMD EPYC).", "r²SCAN+rVV10 relaxation in our DFT code, with the learned potential PET-MAD choosing the steps, 9 runs (64 to 73 atoms): 109 to 1,003 s each on 16 vCPUs (AMD EPYC, Intel Xeon).", "r²SCAN+rVV10 single point in our DFT code, with a search for lower electronic states, 12 runs (64 to 73 atoms): 333 to 1,765 s each on 16 vCPUs (AMD EPYC, Intel Xeon).", "r²SCAN+rVV10 relaxation of a molecule in our DFT code, with the learned potential PET-MAD choosing the steps (10 atoms): 24 s on 8 vCPUs (AMD EPYC).", "r²SCAN+rVV10 single point of a molecule in our DFT code, with a search for lower electronic states (10 atoms): 20 s on 8 vCPUs (AMD EPYC).", "search for the step's paths with the learned potential PET-MAD and D3(BJ) (73 atoms): 867 s on 16 vCPUs (AMD EPYC).", "searches for saddles and their ends with a learned potential, and not DFT, 3 runs (73 atoms): 3 to 79 s each on one shared H100.", "turning groups about their bonds, with no energies: 3 s on 4 vCPUs (AMD EPYC).", "r²SCAN+rVV10 search for saddles and their ends in our DFT code, with the learned potential PET-MAD choosing the steps (73 atoms): 10,829 s on 16 vCPUs (Intel Xeon).", "rev-vdW-DF2 single point in our DFT code, with a search for lower electronic states (73 atoms): 233 s on 16 vCPUs (AMD EPYC).", "RPBE single point in our DFT code, with a search for lower electronic states (73 atoms): 201 s on 16 vCPUs (AMD EPYC).", "r²SCAN+rVV10 single point in our DFT code, with a search for lower electronic states (73 atoms): 440 s on 60 vCPUs (AMD EPYC).", "rev-vdW-DF2 single points on 2 structures in our DFT code, with a search for lower electronic states (73 atoms): 431 s on 16 vCPUs (AMD EPYC).", "RPBE single points on 2 structures in our DFT code, with a search for lower electronic states (73 atoms): 688 s on 16 vCPUs (Intel Xeon).", "r²SCAN+rVV10 single points on 2 structures in our DFT code, with a search for lower electronic states (73 atoms): 1,678 s on 60 vCPUs (Intel Xeon).", "r²SCAN+rVV10 force constants by finite differences in our DFT code, 3 runs (73 atoms): 3,273 to 6,300 s each on 16 vCPUs (AMD EPYC, Intel Xeon)."]}